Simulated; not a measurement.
{"material": "amorphous LaScO₃ on Si", "family": "amorphous insulators on silicon, germanium and other cubic channels", "design": {"channel": "Si", "host": "La", "guest": "Sc", "share": 0.5, "nitrogen": 0}, "what": "one periodic stack of amorphous LaScO₃ and Si(001), with two interfaces", "formula": "La22Sc22O82Si88", "method": "A stack is periodic, with two abrupt interfaces on Si(001), and has no native oxide, interlayer, hydrogen or fixed charge. The insulator has just enough extra anions to take the electrons of the faces' cut bonds. The insulator was melted and quenched between the faces by the learned potential PET-MAD, with every mass set to 25 u, under restraints that keep the channel whole, its back bonds free of anions, the anions apart and the film unpolarised. Then r²SCAN relaxed it for up to about eight steps at one k-point, with the channel's inner planes held, and lined up the two sides by the potentials at their atoms. The insulator's edges are medians over 6 cells of the glass alone, which PET-MAD quenched and r²SCAN relaxed. They are from PBE0 with 1/ε∞ of exact exchange, in one snapshot of PET-MAD's zero-point and 300 K vibrations. The channel's edges are HSE06's at r²SCAN's lattice, with the valence edge raised as spin–orbit coupling raises r²SCAN's. The code is our DFT code, but for the channel's lattice and spin–orbit shift and the glass's ε∞, which are VASP's.", "check_against_measurements": {"summary": "This method failed its check, against internal photoemission from one group on 12 channels and photoemission from seven groups on silicon. Between channels, a change in the insulator's conduction edge over the channel's valence edge was 0.68 eV off (root mean square), where 0.5 was allowed and predicting no change gives 0.70. A change of insulator was 0.69 eV off for electrons, against 0.64, and 0.87 for holes, against 0.92. Without silica, both were about twice as far off as predicting no change. Against internal photoemission, the conduction edges of insulators other than silica lay 0.5 eV too low on silicon, on average, and 0.5 eV too high on germanium. Barriers for holes were 0.7 eV too high on average, and Al₂O₃'s and HfO₂'s on silicon 0.9 to 2.3 eV too high. Nine of the alloy channels weren't compared, SiGe among them. The channel's gap, which the barrier for electrons subtracts, is unchecked, as are the density, the permittivity and the bonds.", "properties": {}}, "caveats": ["The potential feels no long-range field, and it sets where the ions near the interface end up, and so the interface's dipole. Melting eight pairs again in r²SCAN moved their mean barriers by up to 0.7 eV, and the standard errors leave that out.", "A stack has a gap if r²SCAN gives it over 0.3 eV at its one k-point. The others are averaged in, and the mean is unsound if they are the majority.", "By our own rule, a cell is partly crystallised if its cations' strongest Bragg peak is over half a perfect crystal's. Glassy ones have 0.15 to 0.4 of it, and some lie between.", "The hybrid's gaps of these glasses can miss those of real films by about 2 eV either way. Silica's is 9.9 eV against a measured 8.9 (Afanas'ev and Stesmans, 2000)."], "against_photoemission": "In this design's mean, the insulator's conduction edge over the channel's valence edge is 0.22 eV below one group's measured value, and the barrier for holes is within 0.1 eV of what follows from that group's gap of the insulator.", "this_stack": {"electron_barrier_ev": 1.611, "hole_barrier_ev": 2.729, "r2scan_gap_at_one_k_point_ev": 1.25}, "mean_of_all_stacks": {"electron_barrier_ev": 1.762, "hole_barrier_ev": 2.578, "percent_with_a_gap": 100.0}, "partly_crystallised": false, "strongest_bragg_peak_of_the_cations": 0.342, "mean_atom_of_the_channel_faces": {"bonds_to_insulator_anions": 2.0, "bonds_to_insulator_cations": 0.0, "bonds_along_the_face": 0.0, "share_with_under_four_bonds": 0.0}, "largest_force_left_ev_angstrom": 0.082, "quench_ps": 14.7, "structure_from_learned_potential": {"lattice_angstrom": [[10.88, 0.0, 0.0], [0.0, 10.88, 0.0], [0.0, 0.0, 30.76]], "sites_fractional": [["Si", 0.9812, 0.9836, 0.448], ["Si", 0.2785, 0.2742, 0.4438], ["Si", 0.9981, 0.4796, 0.4405], ["Si", 0.2744, 0.7757, 0.4401], ["Si", 0.4983, 0.9758, 0.4424], ["Si", 0.7768, 0.2832, 0.4475], ["Si", 0.4727, 0.4933, 0.4408], ["Si", 0.7794, 0.7615, 0.4474], ["Si", 0.1333, 0.3694, 0.3966], ["Si", 0.3858, 0.1262, 0.4014], ["Si", 0.1257, 0.8841, 0.4009], ["Si", 0.3681, 0.6268, 0.395], ["Si", 0.6297, 0.3848, 0.402], ["Si", 0.8729, 0.127, 0.4026], ["Si", 0.6366, 0.8659, 0.3994], ["Si", 0.885, 0.6266, 0.4004], ["Si", 0.9999, 0.2461, 0.355], ["Si", 0.2531, 0.0066, 0.3556], ["Si", 0.0053, 0.7535, 0.3551], ["Si", 0.2475, 0.4998, 0.352], ["Si", 0.5073, 0.2533, 0.356], ["Si", 0.7517, 0.0016, 0.3553], ["Si", 0.5032, 0.7498, 0.3539], ["Si", 0.7533, 0.5054, 0.3553], ["Si", 0.125, 0.125, 0.3095], ["Si", 0.375, 0.375, 0.3095], ["Si", 0.125, 0.625, 0.3095], ["Si", 0.375, 0.875, 0.3095], ["Si", 0.625, 0.125, 0.3095], ["Si", 0.875, 0.375, 0.3095], ["Si", 0.625, 0.625, 0.3095], ["Si", 0.875, 0.875, 0.3095], ["Si", 0.0, 0.0, 0.2653], ["Si", 0.25, 0.25, 0.2653], ["Si", 0.0, 0.5, 0.2653], ["Si", 0.25, 0.75, 0.2653], ["Si", 0.5, 0.0, 0.2653], ["Si", 0.75, 0.25, 0.2653], ["Si", 0.5, 0.5, 0.2653], ["Si", 0.75, 0.75, 0.2653], ["Si", 0.125, 0.375, 0.2211], ["Si", 0.375, 0.125, 0.2211], ["Si", 0.125, 0.875, 0.2211], ["Si", 0.375, 0.625, 0.2211], ["Si", 0.625, 0.375, 0.2211], ["Si", 0.875, 0.125, 0.2211], ["Si", 0.625, 0.875, 0.2211], ["Si", 0.875, 0.625, 0.2211], ["Si", 0.0, 0.25, 0.1768], ["Si", 0.25, 0.0, 0.1768], ["Si", 0.0, 0.75, 0.1768], ["Si", 0.25, 0.5, 0.1768], ["Si", 0.5, 0.25, 0.1768], ["Si", 0.75, 0.0, 0.1768], ["Si", 0.5, 0.75, 0.1768], ["Si", 0.75, 0.5, 0.1768], ["Si", 0.125, 0.125, 0.1326], ["Si", 0.375, 0.375, 0.1326], ["Si", 0.125, 0.625, 0.1326], ["Si", 0.375, 0.875, 0.1326], ["Si", 0.625, 0.125, 0.1326], ["Si", 0.875, 0.375, 0.1326], ["Si", 0.625, 0.625, 0.1326], ["Si", 0.875, 0.875, 0.1326], ["Si", 0.0014, 0.9937, 0.088], ["Si", 0.2553, 0.2479, 0.0875], ["Si", 0.0025, 0.4972, 0.0877], ["Si", 0.2523, 0.7485, 0.0874], ["Si", 0.5032, 0.9948, 0.0874], ["Si", 0.7466, 0.2544, 0.0881], ["Si", 0.5012, 0.4954, 0.087], ["Si", 0.755, 0.7499, 0.088], ["Si", 0.1317, 0.3746, 0.043], ["Si", 0.3802, 0.12, 0.0426], ["Si", 0.1226, 0.8644, 0.0415], ["Si", 0.382, 0.6257, 0.043], ["Si", 0.6212, 0.3704, 0.0392], ["Si", 0.8735, 0.1253, 0.0477], ["Si", 0.6341, 0.8736, 0.0425], ["Si", 0.8806, 0.6254, 0.0434], ["Si", 0.02, 0.2231, 0.0052], ["Si", 0.2323, 0.0111, 0.0017], ["Si", 0.0215, 0.7191, 0.9935], ["Si", 0.2435, 0.5149, 0.9987], ["Si", 0.5182, 0.218, 0.9932], ["Si", 0.7403, 0.0232, 0.0003], ["Si", 0.5296, 0.7301, 0.9985], ["Si", 0.7381, 0.519, 0.001], ["O", 0.2688, 0.3682, 0.8235], ["Sc", 0.7246, 0.3232, 0.5719], ["O", 0.8132, 0.9797, 0.9573], ["O", 0.2068, 0.1219, 0.8665], ["O", 0.8269, 0.9258, 0.5801], ["La", 0.3968, 0.3778, 0.886], ["O", 0.4467, 0.1862, 0.841], ["La", 0.005, 0.7556, 0.8664], ["O", 0.0517, 0.6639, 0.5721], ["O", 0.8584, 0.461, 0.8673], ["La", 0.1402, 0.5598, 0.6357], ["O", 0.1466, 0.5619, 0.8776], ["O", 0.9761, 0.2517, 0.9558], ["O", 0.7362, 0.3491, 0.6387], ["La", 0.4025, 0.0474, 0.8979], ["La", 0.6938, 0.76, 0.7304], ["Sc", 0.1591, 0.5246, 0.814], ["O", 0.4672, 0.3925, 0.7511], ["O", 0.8917, 0.2362, 0.5779], ["La", 0.6834, 0.5703, 0.8974], ["O", 0.5939, 0.3974, 0.8584], ["O", 0.5193, 0.8654, 0.6955], ["Sc", 0.8075, 0.4981, 0.6824], ["Sc", 0.8657, 0.5048, 0.7972], ["O", 0.2456, 0.6839, 0.7876], ["O", 0.0138, 0.0369, 0.4968], ["La", 0.056, 0.0682, 0.9118], ["Sc", 0.0826, 0.3518, 0.7236], ["La", 0.8434, 0.6959, 0.5851], ["O", 0.1285, 0.9085, 0.605], ["Sc", 0.1421, 0.9979, 0.5493], ["O", 0.3009, 0.4769, 0.9519], ["Sc", 0.6368, 0.5619, 0.5276], ["O", 0.2234, 0.2359, 0.7461], ["La", 0.0495, 0.3066, 0.5303], ["O", 0.7375, 0.3627, 0.7848], ["O", 0.057, 0.1264, 0.6724], ["O", 0.5528, 0.01, 0.4906], ["O", 0.3034, 0.9812, 0.762], ["O", 0.7369, 0.7039, 0.493], ["O", 0.1079, 0.3483, 0.6524], ["O", 0.1961, 0.8365, 0.8749], ["O", 0.6399, 0.8742, 0.7923], ["O", 0.5151, 0.6448, 0.775], ["O", 0.3359, 0.632, 0.5661], ["O", 0.0678, 0.8701, 0.7994], ["Sc", 0.5907, 0.4759, 0.796], ["Sc", 0.2562, 0.8636, 0.811], ["La", 0.5252, 0.3419, 0.6632], ["O", 0.4692, 0.7876, 0.9555], ["Sc", 0.21, 0.1972, 0.6354], ["O", 0.7593, 0.1015, 0.7989], ["Sc", 0.5576, 0.7478, 0.8294], ["O", 0.9753, 0.7501, 0.945], ["La", 0.4287, 0.1658, 0.5391], ["O", 0.0009, 0.6267, 0.8081], ["O", 0.4342, 0.8783, 0.6076], ["O", 0.229, 0.2279, 0.4905], ["O", 0.1902, 0.4381, 0.5631], ["O", 0.1472, 0.1603, 0.5762], ["O", 0.2341, 0.7383, 0.4892], ["O", 0.121, 0.8862, 0.6966], ["La", 0.0015, 0.4337, 0.9176], ["Sc", 0.1103, 0.2319, 0.8188], ["O", 0.9855, 0.2386, 0.868], ["O", 0.2991, 0.0589, 0.6744], ["Sc", 0.3722, 0.4494, 0.58], ["O", 0.0672, 0.512, 0.4857], ["O", 0.2605, 0.9742, 0.9517], ["O", 0.6267, 0.137, 0.5712], ["O", 0.6291, 0.117, 0.9847], ["La", 0.6342, 0.9872, 0.631], ["O", 0.6835, 0.7753, 0.8823], ["Sc", 0.2649, 0.8849, 0.647], ["O", 0.5452, 0.4066, 0.5591], ["Sc", 0.9187, 0.2439, 0.6456], ["O", 0.387, 0.4931, 0.643], ["O", 0.458, 0.2411, 0.9454], ["O", 0.5231, 0.1287, 0.762], ["Sc", 0.4427, 0.019, 0.7161], ["O", 0.928, 0.5927, 0.6474], ["O", 0.0349, 0.3893, 0.79], ["La", 0.9452, 0.9357, 0.6551], ["O", 0.7343, 0.2453, 0.4962], ["O", 0.8711, 0.8809, 0.4606], ["O", 0.3921, 0.8685, 0.4521], ["O", 0.6067, 0.6932, 0.5704], ["O", 0.8776, 0.8858, 0.7384], ["O", 0.7881, 0.4897, 0.5535], ["Sc", 0.1582, 0.0549, 0.7271], ["O", 0.7457, 0.806, 0.6534], ["La", 0.7632, 0.2513, 0.854], ["Sc", 0.3832, 0.2511, 0.7819], ["O", 0.8508, 0.5943, 0.7374], ["O", 0.8122, 0.0995, 0.6653], ["O", 0.9052, 0.9585, 0.8646], ["O", 0.5615, 0.1351, 0.68], ["O", 0.315, 0.9896, 0.5349], ["O", 0.0251, 0.1165, 0.7747], ["O", 0.1329, 0.6144, 0.9827], ["O", 0.6316, 0.6209, 0.9826], ["La", 0.3607, 0.5922, 0.7292], ["O", 0.2927, 0.7114, 0.6669], ["O", 0.1526, 0.5219, 0.7213], ["O", 0.8985, 0.3722, 0.4571], ["O", 0.6361, 0.062, 0.8781], ["O", 0.8058, 0.4746, 0.9565], ["O", 0.4347, 0.8942, 0.8423], ["La", 0.0393, 0.7253, 0.7412], ["O", 0.7106, 0.6042, 0.8184], ["O", 0.8978, 0.3378, 0.7045], ["O", 0.3844, 0.3779, 0.4577], ["O", 0.1225, 0.1153, 0.993], ["O", 0.6257, 0.552, 0.6847], ["O", 0.5049, 0.5768, 0.4824], ["La", 0.4265, 0.8038, 0.5335], ["Sc", 0.9153, 0.982, 0.7935], ["La", 0.3103, 0.6982, 0.915], ["O", 0.3738, 0.2624, 0.607], ["La", 0.7344, 0.1905, 0.732], ["O", 0.4614, 0.6071, 0.8737], ["Sc", 0.574, 0.0321, 0.8145], ["La", 0.7722, 0.0392, 0.5238], ["Sc", 0.7485, 0.9346, 0.8986], ["Sc", 0.1691, 0.6066, 0.5306], ["La", 0.5063, 0.6893, 0.6374]]}, "structure_after_r2scan": {"lattice_angstrom": [[10.88, 0.0, 0.0], [0.0, 10.88, 0.0], [0.0, 0.0, 30.76]], "sites_fractional": [["Si", 0.9694, 0.9879, 0.4469], ["Si", 0.2737, 0.2751, 0.4425], ["Si", 0.991, 0.4785, 0.4386], ["Si", 0.2648, 0.7742, 0.4378], ["Si", 0.4883, 0.9746, 0.4418], ["Si", 0.7685, 0.2844, 0.446], ["Si", 0.4648, 0.4972, 0.44], ["Si", 0.771, 0.7641, 0.4463], ["Si", 0.128, 0.3695, 0.3957], ["Si", 0.3811, 0.1271, 0.4009], ["Si", 0.1178, 0.8875, 0.4007], ["Si", 0.3629, 0.6284, 0.3934], ["Si", 0.6239, 0.3887, 0.4018], ["Si", 0.8652, 0.1289, 0.4013], ["Si", 0.63, 0.8683, 0.399], ["Si", 0.8801, 0.6289, 0.4002], ["Si", 0.9971, 0.2448, 0.3542], ["Si", 0.2508, 0.0053, 0.3553], ["Si", 0.0029, 0.7531, 0.3548], ["Si", 0.2457, 0.4975, 0.3513], ["Si", 0.5054, 0.2532, 0.3557], ["Si", 0.7489, 0.9996, 0.3546], ["Si", 0.5011, 0.7494, 0.3532], ["Si", 0.7518, 0.5049, 0.355], ["Si", 0.125, 0.125, 0.3095], ["Si", 0.375, 0.375, 0.3095], ["Si", 0.125, 0.625, 0.3095], ["Si", 0.375, 0.875, 0.3095], ["Si", 0.625, 0.125, 0.3095], ["Si", 0.875, 0.375, 0.3095], ["Si", 0.625, 0.625, 0.3095], ["Si", 0.875, 0.875, 0.3095], ["Si", 0.0, 0.0, 0.2653], ["Si", 0.25, 0.25, 0.2653], ["Si", 0.0, 0.5, 0.2653], ["Si", 0.25, 0.75, 0.2653], ["Si", 0.5, 0.0, 0.2653], ["Si", 0.75, 0.25, 0.2653], ["Si", 0.5, 0.5, 0.2653], ["Si", 0.75, 0.75, 0.2653], ["Si", 0.125, 0.375, 0.2211], ["Si", 0.375, 0.125, 0.2211], ["Si", 0.125, 0.875, 0.2211], ["Si", 0.375, 0.625, 0.2211], ["Si", 0.625, 0.375, 0.2211], ["Si", 0.875, 0.125, 0.2211], ["Si", 0.625, 0.875, 0.2211], ["Si", 0.875, 0.625, 0.2211], ["Si", 0.0, 0.25, 0.1768], ["Si", 0.25, 0.0, 0.1768], ["Si", 0.0, 0.75, 0.1768], ["Si", 0.25, 0.5, 0.1768], ["Si", 0.5, 0.25, 0.1768], ["Si", 0.75, 0.0, 0.1768], ["Si", 0.5, 0.75, 0.1768], ["Si", 0.75, 0.5, 0.1768], ["Si", 0.125, 0.125, 0.1326], ["Si", 0.375, 0.375, 0.1326], ["Si", 0.125, 0.625, 0.1326], ["Si", 0.375, 0.875, 0.1326], ["Si", 0.625, 0.125, 0.1326], ["Si", 0.875, 0.375, 0.1326], ["Si", 0.625, 0.625, 0.1326], ["Si", 0.875, 0.875, 0.1326], ["Si", 0.9996, 0.9952, 0.0886], ["Si", 0.2545, 0.2479, 0.0877], ["Si", 0.0005, 0.4995, 0.0879], ["Si", 0.2513, 0.7488, 0.0881], ["Si", 0.5022, 0.996, 0.0873], ["Si", 0.7444, 0.2551, 0.088], ["Si", 0.5001, 0.496, 0.0871], ["Si", 0.7531, 0.7518, 0.0878], ["Si", 0.1298, 0.3758, 0.044], ["Si", 0.3763, 0.1185, 0.0424], ["Si", 0.1204, 0.8656, 0.0431], ["Si", 0.3781, 0.6253, 0.0436], ["Si", 0.6169, 0.3698, 0.0388], ["Si", 0.8712, 0.1253, 0.048], ["Si", 0.6313, 0.8754, 0.0416], ["Si", 0.8784, 0.6275, 0.0432], ["Si", 0.018, 0.2255, 0.0067], ["Si", 0.2263, 0.0103, 0.0021], ["Si", 0.0211, 0.7243, 0.9944], ["Si", 0.2384, 0.5156, 0.9994], ["Si", 0.5112, 0.2164, 0.993], ["Si", 0.7378, 0.0266, 0.9996], ["Si", 0.5226, 0.7309, 0.999], ["Si", 0.7331, 0.521, 0.002], ["O", 0.2428, 0.3627, 0.8238], ["Sc", 0.7182, 0.3269, 0.5671], ["O", 0.8078, 0.9875, 0.955], ["O", 0.1856, 0.1351, 0.8715], ["O", 0.8189, 0.9283, 0.5782], ["La", 0.3727, 0.37, 0.8863], ["O", 0.4246, 0.1842, 0.8404], ["La", 0.9988, 0.7595, 0.8658], ["O", 0.0361, 0.6669, 0.5699], ["O", 0.8373, 0.4626, 0.867], ["La", 0.1248, 0.5625, 0.6339], ["O", 0.1319, 0.5624, 0.8771], ["O", 0.9708, 0.2549, 0.9577], ["O", 0.734, 0.358, 0.6342], ["La", 0.3773, 0.0408, 0.8944], ["La", 0.6752, 0.763, 0.7289], ["Sc", 0.1399, 0.5236, 0.8131], ["O", 0.4427, 0.3965, 0.7562], ["O", 0.8819, 0.235, 0.5754], ["La", 0.6618, 0.5691, 0.8988], ["O", 0.5714, 0.3968, 0.8602], ["O", 0.5008, 0.8746, 0.6946], ["Sc", 0.7933, 0.5046, 0.6812], ["Sc", 0.8437, 0.5079, 0.7978], ["O", 0.228, 0.6794, 0.7857], ["O", 0.9986, 0.044, 0.4959], ["La", 0.0329, 0.0694, 0.9144], ["Sc", 0.0611, 0.3533, 0.7227], ["La", 0.83, 0.7026, 0.5847], ["O", 0.1052, 0.9072, 0.6067], ["Sc", 0.114, 0.9893, 0.5499], ["O", 0.2932, 0.4771, 0.9521], ["Sc", 0.627, 0.5665, 0.5271], ["O", 0.2022, 0.2388, 0.7436], ["La", 0.0392, 0.3015, 0.5279], ["O", 0.7134, 0.3672, 0.785], ["O", 0.0371, 0.1295, 0.672], ["O", 0.5363, 0.0041, 0.4915], ["O", 0.2843, 0.989, 0.7611], ["O", 0.725, 0.7075, 0.4917], ["O", 0.0843, 0.3502, 0.6503], ["O", 0.1938, 0.8416, 0.8721], ["O", 0.6406, 0.8737, 0.7939], ["O", 0.5, 0.6505, 0.7729], ["O", 0.3188, 0.6333, 0.5653], ["O", 0.0527, 0.8686, 0.7982], ["Sc", 0.567, 0.4782, 0.7981], ["Sc", 0.2432, 0.8587, 0.8072], ["La", 0.5205, 0.3428, 0.6504], ["O", 0.4612, 0.783, 0.9552], ["Sc", 0.1897, 0.1993, 0.6347], ["O", 0.7433, 0.1052, 0.7966], ["Sc", 0.5472, 0.7478, 0.8288], ["O", 0.9819, 0.7645, 0.9457], ["La", 0.3937, 0.1478, 0.5412], ["O", 0.9818, 0.6271, 0.8083], ["O", 0.4176, 0.8853, 0.6051], ["O", 0.2274, 0.2291, 0.4898], ["O", 0.1725, 0.439, 0.5617], ["O", 0.1419, 0.1541, 0.5739], ["O", 0.2248, 0.7303, 0.4861], ["O", 0.1049, 0.8882, 0.6969], ["La", 0.9831, 0.4325, 0.9162], ["Sc", 0.0852, 0.233, 0.8201], ["O", 0.9585, 0.237, 0.8689], ["O", 0.2781, 0.062, 0.6724], ["Sc", 0.3551, 0.4514, 0.5772], ["O", 0.0583, 0.5075, 0.4843], ["O", 0.249, 0.9681, 0.9521], ["O", 0.6099, 0.1426, 0.5708], ["O", 0.6266, 0.1206, 0.9845], ["La", 0.6146, 0.9919, 0.6304], ["O", 0.6678, 0.7738, 0.8838], ["Sc", 0.2436, 0.8862, 0.6473], ["O", 0.5378, 0.4174, 0.5646], ["Sc", 0.8991, 0.2483, 0.6443], ["O", 0.3686, 0.4936, 0.6405], ["O", 0.4471, 0.2365, 0.9456], ["O", 0.5049, 0.1294, 0.7614], ["Sc", 0.4221, 0.0275, 0.7142], ["O", 0.916, 0.6084, 0.6495], ["O", 0.0119, 0.3891, 0.79], ["La", 0.9246, 0.9391, 0.6565], ["O", 0.7272, 0.2489, 0.4952], ["O", 0.8617, 0.8837, 0.4601], ["O", 0.3838, 0.8651, 0.4499], ["O", 0.5934, 0.6984, 0.5691], ["O", 0.8616, 0.886, 0.7361], ["O", 0.7799, 0.4939, 0.5503], ["Sc", 0.1373, 0.0581, 0.727], ["O", 0.7247, 0.8107, 0.6517], ["La", 0.7399, 0.252, 0.8532], ["Sc", 0.3599, 0.2488, 0.7817], ["O", 0.8292, 0.5964, 0.7377], ["O", 0.7906, 0.1052, 0.665], ["O", 0.8885, 0.9556, 0.8637], ["O", 0.5388, 0.1451, 0.6782], ["O", 0.2834, 0.9735, 0.5319], ["O", 0.0094, 0.1132, 0.776], ["O", 0.1297, 0.6174, 0.9838], ["O", 0.6257, 0.6223, 0.9841], ["La", 0.3459, 0.5834, 0.7276], ["O", 0.275, 0.7118, 0.6661], ["O", 0.1332, 0.5214, 0.7204], ["O", 0.8922, 0.3703, 0.4548], ["O", 0.6199, 0.0602, 0.8763], ["O", 0.7974, 0.4795, 0.9565], ["O", 0.4237, 0.8963, 0.8372], ["La", 0.0219, 0.7222, 0.7396], ["O", 0.6891, 0.6051, 0.8198], ["O", 0.8768, 0.3422, 0.704], ["O", 0.3758, 0.382, 0.4552], ["O", 0.118, 0.1164, 0.9934], ["O", 0.6105, 0.5547, 0.6813], ["O", 0.4914, 0.5767, 0.4832], ["La", 0.4117, 0.8008, 0.5312], ["Sc", 0.8941, 0.979, 0.7926], ["La", 0.2976, 0.6976, 0.9153], ["O", 0.3537, 0.2648, 0.6043], ["La", 0.7098, 0.2001, 0.7314], ["O", 0.4443, 0.6104, 0.8719], ["Sc", 0.5602, 0.0296, 0.8129], ["La", 0.7539, 0.0415, 0.5235], ["Sc", 0.7321, 0.9341, 0.8978], ["Sc", 0.1534, 0.606, 0.5288], ["La", 0.4871, 0.692, 0.6353]]}, "definitions": "The barrier for holes is the channel's valence edge less the insulator's, and that for electrons is the insulator's conduction edge less the channel's. By our own rule, the glass's valence edge passes over one filled level for every 20 anions, which in oxides usually puts it 0.2 to 0.7 eV under the highest, and with nitrogen can put it further. Its conduction edge passes over up to as many empty levels that are spread over fewer than ten atoms.", "run_times": ["r²SCAN and HSE06 on the channel's crystal in our DFT code (8 atoms): 26 s on 16 vCPUs (Intel Xeon).", "melt, quench and vibrations of the glass with PET-MAD, 6 runs (100 atoms): 2,043 to 2,118 s each on 4 vCPUs (AMD EPYC).", "r²SCAN relaxation of the glass in our DFT code, 6 runs (100 atoms): 109 to 695 s each on 16 vCPUs (AMD EPYC, Intel Xeon).", "levels of the glass in our DFT code, once with HSE06 and twice with dielectric-dependent PBE0, 6 runs (100 atoms): 292 to 590 s each on 16 vCPUs (AMD EPYC, Intel Xeon).", "melt and quench of the insulator on the channel with PET-MAD, 10 runs (214 atoms): 455 to 1,209 s each on 16 vCPUs (AMD EPYC, Intel Xeon).", "r²SCAN relaxation of the stack in our DFT code, 10 runs (214 atoms): 122 to 352 s each on 16 vCPUs (AMD EPYC, Intel Xeon)."]}